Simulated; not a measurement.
{"formula": "YSi2", "space_group": "P6/mmm", "property": "core-level shift in X-ray photoemission", "of": {"line": "Si 2p", "reference": "silicon, in space group 227"}, "method": {"name": "r²SCAN without spin–orbit coupling, with a core electron lifted to the Fermi level on one atom in a supercell of 81 atoms, and the valence electrons relaxed (ΔSCF). Our own script subtracts the reference crystal's result", "program": "VASP 6.6.1, with our DFT code and pydefect 0.10.1 for a charged supercell's images", "known_error": "In our tests on 43 lines of metals it missed the measured shifts by 0.3 eV on average, and Pd's and Pt's in intermetallics were about 0.6 too high."}, "notes": ["The reference is counted from its valence band's top, so the shift is higher than it would be from its Fermi level, by up to its gap. The reference's hole is corrected for its periodic images, and that is subtracted with it.", "A positive shift is a higher binding energy than the reference's. The initial-state part is from the level's depth in the ground state, and the screening part is positive where the hole is screened less well than in the reference. Satellites, vibrations and surfaces are left out.", "The level's depth is from the crystal's own cell, and the screening part from two runs of the supercell with the same settings, with the hole and without. There the hole's atom is a species of its own, and the others may have softer PAW files.", "The reference was calculated at its measured structure.", "The remaining notes are on the crystal's structure and ground state.", "A real form can lie above another if it is made at high pressure or temperature. DFT can also misrank two forms, as r²SCAN puts rutile above anatase, and hcp Co above bcc."], "structure": {"cell": {"a": 4.066, "c": 4.002}, "sites": [["Y", "1a", 0, 0, 0], ["Si", "2d", "1/3", "2/3", 0.5]], "relaxed_in": "r²SCAN", "starting_structure": "a calculated one from the Materials Project"}, "values": {"binding_energy_from_the_fermi_level_eV": 98.96, "binding_energy_shift_eV": 0.17, "initial_state_part_eV": 0.81, "screening_part_eV": -0.63, "counted_from": "the Fermi level", "reference_counted_from": "the valence band's top"}, "ground_state": {"method": "r²SCAN", "program": "our DFT code", "energy_above_hull_meV_per_atom": 96, "magnetic_order": "none"}, "notes_on_the_results": {"notes": ["The remaining notes are on the crystal's structure and ground state.", "Another structure of this formula, one from the Materials Project in space group I4_1/amd, lies 17 meV per atom below the crystal."]}, "run_times": {"this_property": ["Our DFT code, r²SCAN DFPT permittivity and Born charges with their ground state (2 atoms, 9×9×9 k-mesh, 9×9×9 k-mesh for the density and further k-points of its own for the field's response): 3 s on 4 vCPUs (AMD EPYC).", "pydefect, image-charge correction: 2 s on 4 vCPUs (AMD EPYC).", "Its runs, timed or not, include those on its reference."]}}